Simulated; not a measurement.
{"formula": "SnO2", "space_group": "Pbcn", "property": "phonon spectrum", "method": {"name": "harmonic phonons by finite displacements in r²SCAN", "program": "The DFT code for the forces and phonopy 4.13 for the interpolation, with our own scripts for the force constants and sums", "known_error": "In our tests of r²SCAN on insulators without moments, the highest optical frequency at Γ, without any longitudinal shift, was typically 1.3% from the measured one (91 crystals) and the entropy at 298 K 1.2% (62), with nine in ten within about 6 and 4%, but one soft polar mode was 30% too low."}, "notes": ["The force constants are from frozen waves at 8 distinct wavevectors, on a superlattice that is at least 9 Å across.", "The LO–TO splitting is from Born charges and ε∞ found by perturbation theory with r²SCAN.", "On a superlattice under 10 Å across the displacements may be off by 5% or more, since it has few of the long waves on which they rest.", "The sums over the modes are given whether or not the crystal survives to each temperature, and leave out anharmonicity and thermal expansion.", "An instability between the calculated wavevectors could be missed, as could a weak one to a uniform strain.", "The Debye temperature is that of a Debye spectrum with the same mean frequency, and can lie far from the usual one, which rests on the sound waves.", "The dispersion's lines are in the reciprocal axes of the conventional cell, and run from Γ up to the wave that doubles the primitive cell. A point with * is interpolated, which is least sure for the lowest branches, and can make a real mode imaginary. At ζ = 0 the longitudinal modes have their shift for that direction. On a superlattice under 10 Å across, a low mode with * can be off by half or more, as one was in our test of HfVGe.", "Wavevectors q are in the reciprocal axes of the conventional cell.", "The values leave out spin–orbit coupling.", "The remaining notes are on the crystal's structure and ground state.", "The gap of an oxide of Zn, Cd, In or tetravalent Sn in r²SCAN is often half the real one."], "structure": {"cell": {"a": 4.731, "b": 5.745, "c": 5.239}, "sites": [["Sn", "4c", 0, 0.1651, 0.25], ["O", "8d", 0.2298, 0.1077, 0.5789]], "relaxed_in": "r²SCAN", "starting_structure": "a calculated one from the Open Quantum Materials Database"}, "values": {"has_imaginary_modes": false, "highest_frequency_cm-1": 746, "optical_frequencies_at_gamma_cm-1": [144, 151, 168, 179, 197, 204, 204, 226, 233, 260, 290, 301, 313, 318, 318, 338, 403, 415, 446, 496, 505, 516, 519, 522, 542, 558, 590, 638, 654, 663, 666, 710, 743], "frequencies_at_zone_boundary_cm-1": {"q = (1/2, 1/2, 0)": [89, 89, 140, 140, 155, 155, 207, 207, 213, 213, 217, 217, 273, 273, 306, 306, 314, 314, 385, 385, 459, 459, 485, 485, 534, 534, 537, 537, 569, 569, 646, 646, 695, 695, 742, 742], "q = (0, 1/2, 0)": [94, 94, 118, 118, 166, 166, 181, 181, 208, 208, 248, 248, 272, 272, 314, 314, 316, 316, 379, 379, 461, 461, 480, 480, 529, 529, 561, 561, 600, 600, 652, 652, 686, 686, 734, 734], "q = (0, 0, 1/2)": [99, 99, 111, 111, 144, 144, 189, 189, 205, 205, 247, 247, 271, 271, 291, 291, 307, 307, 374, 374, 466, 466, 470, 470, 514, 514, 554, 554, 614, 614, 660, 660, 682, 682, 730, 730], "q = (1/2, 0, 1/2)": [109, 109, 109, 109, 170, 170, 170, 170, 244, 244, 244, 244, 271, 271, 271, 271, 340, 340, 340, 340, 494, 494, 494, 494, 530, 530, 530, 530, 585, 585, 585, 585, 726, 726, 726, 726], "q = (1/2, 0, 0)": [122, 122, 132, 132, 175, 175, 181, 181, 211, 211, 220, 220, 269, 269, 274, 274, 342, 342, 367, 367, 437, 437, 499, 499, 507, 507, 550, 550, 578, 578, 618, 618, 717, 717, 744, 744], "q = (1/2, 1/2, 1/2)": [126, 126, 126, 126, 144, 144, 144, 144, 237, 237, 237, 237, 282, 282, 282, 282, 360, 360, 360, 360, 481, 481, 481, 481, 539, 539, 539, 539, 597, 597, 597, 597, 720, 720, 720, 720], "q = (0, 1/2, 1/2)": [130, 130, 130, 130, 172, 172, 172, 172, 232, 232, 232, 232, 269, 269, 269, 269, 350, 350, 350, 350, 487, 487, 487, 487, 541, 541, 541, 541, 611, 611, 611, 611, 718, 718, 718, 718]}, "dispersion_cm-1": {"(ζ, 0, 0)": {"ζ = 0": [0, 0, 0, 144, 151, 168, 179, 197, 204, 204, 226, 260, 290, 301, 306, 313, 318, 319, 338, 403, 415, 446, 496, 505, 519, 522, 537, 542, 558, 638, 654, 663, 666, 710, 735, 743], "ζ = 1/4*": [69, 73, 105, 145, 153, 177, 186, 187, 196, 211, 222, 245, 269, 290, 296, 306, 327, 330, 340, 395, 425, 443, 497, 500, 510, 524, 526, 555, 578, 601, 618, 648, 695, 720, 740, 744], "ζ = 1/2": [122, 122, 132, 132, 175, 175, 181, 181, 211, 211, 220, 220, 269, 269, 274, 274, 342, 342, 367, 367, 437, 437, 499, 499, 507, 507, 550, 550, 578, 578, 618, 618, 717, 717, 744, 744]}, "(0, ζ, 0)": {"ζ = 0": [0, 0, 0, 144, 151, 168, 179, 197, 204, 204, 226, 233, 260, 301, 313, 318, 319, 338, 359, 403, 415, 446, 496, 505, 516, 522, 542, 558, 590, 631, 638, 663, 666, 710, 717, 743], "ζ = 1/4*": [50, 60, 91, 141, 152, 166, 180, 180, 211, 226, 234, 243, 245, 301, 306, 316, 317, 330, 364, 396, 434, 456, 484, 502, 506, 533, 551, 575, 580, 622, 643, 659, 671, 703, 723, 741], "ζ = 1/2": [94, 94, 118, 118, 166, 166, 181, 181, 208, 208, 248, 248, 272, 272, 314, 314, 316, 316, 379, 379, 461, 461, 480, 480, 529, 529, 561, 561, 600, 600, 652, 652, 686, 686, 734, 734]}, "(0, 0, ζ)": {"ζ = 0": [0, 0, 0, 144, 151, 168, 196, 197, 204, 204, 226, 233, 260, 290, 301, 318, 319, 320, 338, 403, 446, 467, 496, 505, 516, 519, 522, 558, 590, 638, 654, 663, 666, 701, 710, 743], "ζ = 1/4*": [55, 62, 101, 144, 153, 161, 168, 172, 196, 205, 234, 262, 280, 285, 290, 294, 314, 316, 350, 395, 457, 481, 483, 484, 485, 525, 543, 562, 600, 628, 661, 661, 666, 696, 718, 739], "ζ = 1/2": [99, 99, 111, 111, 144, 144, 189, 189, 205, 205, 247, 247, 271, 271, 291, 291, 307, 307, 374, 374, 466, 466, 470, 470, 514, 514, 554, 554, 614, 614, 660, 660, 682, 682, 730, 730]}}, "density_of_states": {"bin_width_cm-1": 40, "percent_of_modes": [0, 1, 5, 9, 8, 8, 7, 8, 5, 4, 0, 5, 9, 7, 6, 5, 2, 5, 6]}, "mean_frequency_cm-1": 387, "mean_frequency_by_element_cm-1": {"Sn": 213, "O": 474}, "debye_temperature_of_the_mean_frequency_K": 742, "widest_gap_cm-1": 12, "branch_groups": [{"branches": 20, "range_cm-1": [0, 403], "kinetic_energy_percent": {"Sn": 57, "O": 43}}, {"branches": 16, "range_cm-1": [415, 746], "kinetic_energy_percent": {"O": 96}}], "zero_point_energy_meV_per_atom": 71.9, "vibrational_free_energy_meV_per_atom": {"50 K": 72, "100 K": 71, "200 K": 63, "298 K": 49, "600 K": -30, "1000 K": -189}, "vibrational_entropy_J_per_K_mol_atoms": {"50 K": 0.8, "100 K": 3.6, "200 K": 10.8, "298 K": 17.3, "600 K": 31.9, "1000 K": 44.0}, "isochoric_heat_capacity_J_per_K_mol_atoms": {"50 K": 2.1, "100 K": 6.7, "200 K": 14.1, "298 K": 18.4, "600 K": 22.9, "1000 K": 24.2}, "isochoric_specific_heat_at_298_K_J_per_g_K": 0.366, "mean_on_site_force_constant_N_per_m": {"Sn": 412, "O": 239}, "rms_displacement_along_one_axis_at_298_K_Å": {"Sn": 0.054, "O": 0.071}, "rms_displacement_along_one_axis_at_0_K_Å": {"Sn": 0.029, "O": 0.052}, "rms_displacement_by_axis_at_298_K_Å": {"Sn": {"a": 0.056, "b": 0.055, "c": 0.052}, "O": {"a": 0.075, "b": 0.072, "c": 0.068}}}, "measured": ["Measured on SnO2 (P42/mnm): Debye temperature 555 K (single crystal, from elastic constants, from ultrasonic elastic constants).", "Measured on SnO2 (rutile, P42/mnm): Debye temperature 554.8 K (298 K, from elastic constants, Hill average of measured single-crystal constants).", "Measured on SnO2 (P42/mnm): Debye temperature 570 K.", "Measured on SnO2 (cassiterite, P42/mnm): heat capacity 52.6 J/(mol K) (298.15 K).", "Measured on SnO2 (P42/mnm): heat capacity 52.59 J/(mol K) (298.15 K, evaluated compilation).", "Measured on SnO2 (cassiterite, P42/mnm): heat capacity 52.59 J/(mol K) (298 K).", "Measured on SnO2 (rutile (cassiterite), P42/mnm): highest zone-centre phonon 773 cm⁻¹ (Raman).", "Measured on SnO2 (rutile, P42/mnm): highest zone-centre phonon 782 cm⁻¹ (single crystal, B2g).", "Measured on SnO2 (rutile, P42/mnm): highest zone-centre phonon 776 cm⁻¹ (B2g Raman).", "Measured on SnO2 (P42/mnm): standard entropy 49 J/(mol K) (298 K).", "Measured on SnO2 (P42/mnm): standard entropy 49.04 J/(mol K) (298.15 K).", "Measured on SnO2 (P42/mnm): standard entropy 51.81 J/(mol K) (298.15 K, adiabatic calorimetry)."], "ground_state": {"method": "r²SCAN", "program": "dft", "energy_above_hull_meV_per_atom": 17, "magnetic_order": "none"}, "notes_on_the_results": {"notes": ["The optical frequencies at Γ are without the shift of the longitudinal modes, which takes none above the highest.", "The zone's boundary is listed only where a wave doubles the cell. The softest mode there has 91% of its kinetic energy on Sn. Sn moves furthest.", "The remaining notes are on the crystal's structure and ground state.", "The crystal lies 17 meV per atom above another structure of this formula, one from the Materials Project in space group P4_2/mnm."]}, "run_times": {"this_property": ["r²SCAN single point (12 atoms, 192 k-points): 12 s on 4 vCPUs (AMD EPYC).", "r²SCAN single point, 45 runs: from 6 s (12 atoms, 192 k-points) to 31 s (24 atoms, 96 k-points) on 16 vCPUs, summing to 11 min.", "r²SCAN DFPT permittivity and Born charges with their ground state (12 atoms, 120 k-points, further k-points of its own for the field's response): 25 s on 16 vCPUs (AMD EPYC).", "phonopy, phonon spectrum and thermal properties from given force constants (12 atoms): 3 s on 4 vCPUs (AMD EPYC).", "phonopy, phonon density of states from given force constants (12 atoms): 2 s on 4 vCPUs (AMD EPYC).", "phonopy, phonon dispersion from given force constants (12 atoms): 2 s on 4 vCPUs (AMD EPYC).", "Together these used 3.0 vCPU-hours."]}}